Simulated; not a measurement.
{"series": "Al(CH3CH(CH3)O)(CH3)*, on the clean faces of conductors", "what_changes": "the face", "about": "These values are gathered from the members' own records, and the series may have further members that aren't given here. A pair of members is compared in the methods that have both. The methods disagree on it if two put it in opposite orders, each by more than any stated margin, and it's otherwise too close to tell if one is within that margin. Signs are counted likewise. A percentage is null where the mean size is within the margin. Agreement between methods doesn't show that they're right.", "quantities": [{"quantity": "the energy of Al(solid) + 4 CH4(g) + H2O(g) → Al(CH3CH(CH3)O)(CH3)* + 4 H2(g), in eV", "methods_and_checks": ["Plane-wave PAW DFT. rev-vdW-DF2 made the structures and vibrations, from starts that learned potentials proposed, and r²SCAN+rVV10, optB88-vdW and RPBE are single points on those structures. optB88-vdW is close kin to rev-vdW-DF2, so their agreement shows little, and RPBE has no dispersion, so it binds large fragments too weakly. A star marks what is adsorbed. Each fragment is alone in its cell on a clean face, where a film that grows is crowded and rough. Energies are electronic, with no zero-point energy unless they say so. Against 9 binding energies of H, O and small molecules on Ru, Rh and Ir, derived from measurements, the mean absolute error was 0.33 eV (29% of the mean size) in rev-vdW-DF2, 0.49 (43%) in r²SCAN+rVV10, 0.33 (29%) in optB88-vdW and 0.29 (25%) in RPBE. In rev-vdW-DF2, all of them were too strong. RPBE's error is mostly that of NH₃ and two alkanes, which it binds too weakly or not at all. In rev-vdW-DF2, 7 differences between them of over 0.2 eV (0.61 on average) were 25% off, and 100% had the right sign. So rev-vdW-DF2 missed our pass mark (0.2 eV and 25%, with differences under 50% off and 85% right in sign). Trends between faces are barely tested. No measured case had a halogen, a precursor or a large ligand, or was on Mo or a compound. In all 26 whole reactions that were checked against tabulated enthalpies (of metal halides, carbonyls and RuO₄), all four methods put the way from the gaseous precursor to the film too far uphill, by a mean 1.6 to 1.9 eV a molecule (47% to 57% of the mean size). Their spread doesn't show this error, and how it's shared among the steps is unknown."], "members": [{"member": "Al₃Ti(110)", "rev-vdW-DF2": 0.2, "r²SCAN+rVV10": 0.37, "optB88-vdW": -0.04, "RPBE": 1.67}, {"member": "γ-TiAl(110)", "rev-vdW-DF2": 0.15, "r²SCAN+rVV10": 0.29, "optB88-vdW": -0.09, "RPBE": 1.59}], "agreement": {"margin": 0.05, "all methods but RPBE": {"on_each_member's_sign": {"agree": 0, "disagree": 1, "too_close_to_tell": 1}, "on_each_pair's_order": {"agree": 0, "disagree": 0, "too_close_to_tell": 1}}, "all methods": {"on_each_member's_sign": {"agree": 0, "disagree": 1, "too_close_to_tell": 1}, "on_each_pair's_order": {"agree": 0, "disagree": 0, "too_close_to_tell": 1}}, "r²SCAN+rVV10 against rev-vdW-DF2": {"on_each_member's_sign": {"agree": 2, "disagree": 0}, "on_each_pair's_order": {"agree": 0, "disagree": 0, "too_close_to_tell": 1}, "mean_difference": 0.155, "mean_absolute_difference_as_percent_of_the_mean_size": 88.6, "mean_absolute_difference_in_changes_between_members_as_percent_of_their_mean_size": 60.0}, "optB88-vdW against rev-vdW-DF2": {"on_each_member's_sign": {"agree": 0, "disagree": 1, "too_close_to_tell": 1}, "on_each_pair's_order": {"agree": 0, "disagree": 0, "too_close_to_tell": 1}, "mean_difference": -0.24, "mean_absolute_difference_as_percent_of_the_mean_size": 137.1, "mean_absolute_difference_in_changes_between_members_as_percent_of_their_mean_size": 0.0}, "RPBE against rev-vdW-DF2": {"on_each_member's_sign": {"agree": 2, "disagree": 0}, "on_each_pair's_order": {"agree": 0, "disagree": 0, "too_close_to_tell": 1}, "mean_difference": 1.46, "mean_absolute_difference_as_percent_of_the_mean_size": 831.4, "mean_absolute_difference_in_changes_between_members_as_percent_of_their_mean_size": 60.0}}}]}